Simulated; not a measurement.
{"formula": "Rb2PaNp3O12", "space_group": "P-1", "property": "Mössbauer parameters", "of": {"nucleus": "237Np"}, "method": {"name": "r²SCAN", "program": "dft", "known_error": "In our tests its isomer shifts missed 6 measured ones by 6 mm/s on average, of a range of 92."}, "notes": ["The parameters are for atoms at rest. They are calculated with harder PAW data than usual. Velocities are for the γ ray of 59.54 keV. They are calculated without the U, on the structure and in the magnetic order that r²SCAN+U gave. The coupling is eQVzz, for the ground level's tabulated quadrupole moment Q of +3886 mb (Stone, IAEA, INDC(NDS)-0833, 2021). A site's number counts its element's sites in the structure's order.", "The isomer shift is against NpAl₂, from the density at the nucleus by a straight line that is fitted to the measured shifts of 6 sites. So few sites, of which only one is in a metal, make the known error itself unsure. The one of Np(VI) was missed by 16 mm/s when it was left out of the fit. We haven't compared this nucleus's calculated couplings with measured ones.", "Spin–orbit coupling is left out, which can move the gradients at and beside Pa and Np. In our tests it moved some heavy elements' by next to nothing, and Bi's in Bi₂Se₃ by over half.", "The gradients are those of the magnetic state, whose order, uneven filling of the orbitals or slight distortion can give a site a gradient or an asymmetry that the structure's symmetry forbids.", "The line was fitted to shifts from −57 to +35 mm/s, so one outside that range may be further off.", "The remaining notes are on the crystal's structure and ground state.", "The crystal's structure is within 0.1 Å of space group C2/m.", "Few compounds of Pa have been made, so a missing competing phase is likelier than usual.", "The ground state's moments on neptunium are the spins alone, without the orbital moments that spin–orbit coupling brings. The real moments on neptunium, and their order, may be quite different, or they may vanish.", "With spin–orbit coupling a gap in r²SCAN+U is usually too narrow, so it needn't be nearer the real one than the gap without.", "r²SCAN+U can choose the wrong magnetic order, or give one to a crystal that really has none.", "With a U, an order of the f orbitals can distort a crystal far more than it really does."], "caution": "The crystal's structure or ground state is in some doubt; see the notes after the results.", "values": {"sites": {"Np1": {"isomer_shift_mm_per_s": -61, "quadrupole_coupling_mm_per_s": null}, "Np2": {"isomer_shift_mm_per_s": -34, "quadrupole_coupling_mm_per_s": null}, "Np3": {"isomer_shift_mm_per_s": -61, "quadrupole_coupling_mm_per_s": null}}, "mean_isomer_shift_mm_per_s": -52}, "structure": {"cell": {"a": 7.905, "b": 7.934, "c": 7.937, "alpha": 119.85, "beta": 119.65, "gamma": 90.18}, "sites": [["Rb", "2i", 0.3209, 0.6524, 0.3055], ["Pa", "1a", 0, 0, 0], ["Np", "1b", 0, 0, 0.5], ["Np", "1d", 0.5, 0, 0], ["Np", "1g", 0, 0.5, 0.5], ["O", "2i", 0.0486, 0.3105, 0.6215], ["O", "2i", 0.063, 0.3141, 0.2447], ["O", "2i", 0.0674, 0.9333, 0.2488], ["O", "2i", 0.2935, 0.0624, 0.7311], ["O", "2i", 0.2929, 0.6669, 0.7267], ["O", "2i", 0.3445, 0.0727, 0.1404]], "relaxed_in": "r²SCAN+U (U = 1 eV on Np)", "starting_structure": "a calculated one from the Alexandria database"}, "ground_state": {"method": "r²SCAN+U", "program": "dft", "energy_above_hull_meV_per_atom": 62, "magnetic_order": "ferrimagnetic", "kind_of_order_is_decided_in_this_method": false}, "notes_on_the_results": {"notes": ["At Np1 the calculation gives a quadrupole coupling eQVzz of +42.46 mm/s, from Vzz = +21.7 towards a neighbouring O and η = 0.93, with Vzz in 10²¹ V/m².", "At Np2 the calculation gives a quadrupole coupling eQVzz of ±45.77 mm/s, from Vzz = ±23.4 and η = 0.99, with Vzz in 10²¹ V/m².", "At Np3 the calculation gives a quadrupole coupling eQVzz of +48.88 mm/s, from Vzz = +25.0 towards a neighbouring O and η = 0.85, with Vzz in 10²¹ V/m².", "No quadrupole coupling is given as a value, since the f shell may be partly filled, and this calculation can't be relied on for which of its orbitals are filled.", "No hyperfine field is given, since at Np it usually comes mostly from the 5f electrons' orbital moment, which needs spin–orbit coupling.", "The remaining notes are on the crystal's structure and ground state.", "The crystal's relaxation moved far from the starting structure.", "The crystal's relaxation began in space group R-3m with 18 atoms in the primitive cell, and didn't keep that symmetry.", "The magnetic order is undecided, since the lowest states are too close to rank with confidence.", "The electrons with a U may settle in several states, and this is the lowest that a search found in this cell."]}, "run_times": {"this_property": ["r²SCAN single point, 2 runs (18 atoms, spin-polarised): 28 s (3×3×3 k-mesh) and 1.7 min (5×5×5 k-mesh) on 16 vCPUs (Intel Xeon).", "r²SCAN single point with electric field gradients (18 atoms, 5×5×5 k-mesh, spin-polarised, 800 eV cutoff): 5.2 min on 16 vCPUs (Intel Xeon).", "Together these used 2.0 vCPU-hours."]}}